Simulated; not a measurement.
{"title": "A matched pair for the selective deposition of P-doped Si: PH₂(tBu), with no inhibitor, on Cl-terminated SiGe and on SiO₂", "precursor": "PH₂(tBu) [(tert-butyl)phosphine]", "series": ["Selective deposition: PH₂(tBu) [(tert-butyl)phosphine], with no inhibitor, on two surfaces. The first is each member in turn, and the second is amorphous SiO₂ with 4.1 OH per nm²", "Selective deposition: each precursor, with no inhibitor, on two surfaces. The first is Si₀.₅Ge₀.₅(100)-(2×1), with one Cl on each dimer atom, and the second is amorphous SiO₂ with 4.1 OH per nm²"], "method": "Plane-wave PAW DFT, on periodic slabs. Learned potentials quenched any glass and proposed the poses and paths, and r²SCAN+rVV10 refined the lowest, so it gives the structures, bond lengths and charges. The other functionals' energies are single points on those structures, with hybrids only where the slab has a gap. A lower pose or path may exist, and only a few sorts of first reaction were searched.", "known_errors": "Such calculations failed our test of whether they predict a measured selectivity. A kinetic rule, which we fixed beforehand, turned their energies into a call of growth on one surface, on the other, or with no selectivity. It was right for 22 of 50 published cases (44%), where always saying “no selectivity” is right for 25. Of the 25 selective cases it got 6 and had 3 backwards, and it called 9 of the other 25 selective. Where all the functionals agreed it was right for 19 of 38. On 24 further cases it got 11, as does that same guess. This tests the slabs, the energies and that rule together, and says nothing of any one energy's accuracy. The simpler comparisons of rates that are given here weren't tested themselves, and neither they nor the methods' agreement should be read as a forecast of whether or where a film grows. Each surface is one small, ideal patch, which is taken to stay as it is. A rate is that of the most reactive site that was found, however scarce, so a face with few such sites can seem as reactive as one with many. Steps, grain boundaries, dirt, later reactions, the precursor's decomposition in the gas and the growth of nuclei are left out, so a ratio of first steps' rates isn't a film's selectivity. This method's transition states missed our check against measurements: r²SCAN+rVV10 put 18 of 19, mostly of small molecules on silicon and metals, lower against the gas than experiments do, and was off by 0.38 eV on average (76% of their mean size, or 3.7 decades in a rate at 250 °C), and rev-vdW-DF2 by 0.30 eV (59%). A second check judged r²SCAN+rVV10's mean errors by pass marks that we fixed beforehand. Its measurements are mostly of small molecules, and its desorptions mostly of weakly bound ones, near 200 K. The 55 free-energy barriers to desorption from metals were 22% off, mostly too high, which passes, but is no better than guessing one value for all (rev-vdW-DF2 was 30% off, mostly too low, and misses). Without Au and Ag r²SCAN+rVV10's error is 32%, which would miss. The 31 on bare oxides and graphite were 18% off, which passes (rev-vdW-DF2 was 29% off, and misses). The 20 prefactors of desorption were 1.5 decades off, mostly too high, which only just passes, but is no better than guessing one value for all. The 16 free-energy barriers to a first reaction on metals were 26% off, mostly too low, which misses (rev-vdW-DF2 was 26% off, mostly too low, and misses). The 14 free-energy barriers to a layer's decomposition on metals were 51% off, mostly too high, which misses, and is no better than guessing one value for all (rev-vdW-DF2 was 50% off, and misses). The worst was four times too high, in a perfect layer that left its fragments no free site, and 3 more layers gave no value. The 10 chances that a precursor reacts at a collision were 4.2 decades off, too high in 8, which misses, and is no better than guessing one value for all (rev-vdW-DF2 was 4.0 decades off, too high in 8, and misses). About half of those references are our estimates from the dose that saturates a face, whereas the calculation is for its best site. The 12 chances that H₂ or CH₄ reacts at a collision with a metal were 1.6 decades off, too high in 12, which passes (rev-vdW-DF2 was 1.0 decades off, too high in 10, and passes). The 43 full layers' densities were 27% off, which misses. On metals the outcome was right for 42 of 43 molecules that react on heating, and 18 of 27 that leave whole, which misses. Another 5 of its slowest cases hadn't ended. No rate was checked for a precursor of Mo, Ru or Hf, on a native oxide, or for any precursor on a layer. The SiO₂ slab isn't in its lowest form. The values here count from the slab as it was prepared, unless they say otherwise.", "definitions": "Energies are electronic ones, in eV, with no zero-point term. A binding energy, a top and a reaction energy count from the surface and the molecule apart, and are negative where they lie lower. A reaction's top is its highest saddle, or what stands in for one, and its products may lie higher still. Its barrier is that top above the whole molecule's bound state, as it's given. No barrier was searched between that state and the gas or a path's start, so the desorption barrier is taken as the binding's size. A reaction's values are those of the site where its path was followed, and its product may lie lower at another. A table of the fastest reaction's rates takes each method's own fastest at each temperature. A star marks what is bound to the surface, and ·H a molecule or ligand that has taken up a hydrogen.", "rates": {"about": "Rates are by transition-state theory, from each named method's energies on r²SCAN+rVV10's structures, with a value for each temperature. The spread is the range of the methods' logarithms. rev-vdW-DF2 and optB88-vdW are close kin, so their agreement shows little. Gases are ideal, with their translation, rigid rotation, symmetry number and spin. Calculated vibrations are r²SCAN+rVV10's harmonic ones, of the whole molecule and of the surface's light atoms that it engages. A small imaginary one counts as real, and any under 50 cm⁻¹ is raised to that. Estimated vibrations come from a rule of ours, which turns a gas's rigid motions into soft vibrations and is fitted to calculated ones, so their prefactors are only typical ones. On 919 calculated states, most of them outside that fit, it misses the free energy's thermal part by 12% on average (about 13-fold in a rate at 280 °C), and by far more with bulky ligands, so it's shifted to match a like calculated state where there is one. Every site is taken to cover 0.2 nm², to match the calculated one, to ignore its neighbours and to trap each molecule that strikes it while it's empty. Desorption follows from that by detailed balance. “At once” marks a constant over kT/h, about 10¹³ s⁻¹, where this theory fails and no spread is given. A reaction's rate is how fast an unreacted site is converted for good, if that were its only reaction. A product can fall back until its by-product leaves, or until a further step uses it up, which is assumed to take a second. Only the time that a site spends unreacted is counted, so a rate can exceed that step's. The rate includes the wait for a molecule, so it can't exceed the collisions, and methods that all reach that limit may still differ on the barrier. Tunnelling, other conformers and a weakly bound molecule's free gliding are left out, so the spread isn't the whole error. These are single steps on an ideal face, and not rates of growth.", "celsius": [400, 500, 600], "pressures_Pa": {"precursor": 10}}, "surfaces": {"Cl-terminated SiGe": {"is": "Si₀.₅Ge₀.₅(100)-(2×1), with one Cl on each dimer atom", "note": "The alloy is one random arrangement, with each layer half Ge and every dimer Si–Ge, whereas Ge gathers at a real face.", "slab's_band_edges_from_the_vacuum_eV": {"r²SCAN+rVV10": {"highest_filled": -6.31, "lowest_empty": -4.83}, "HSE06-D3(BJ)": {"highest_filled": -6.61, "lowest_empty": -4.71}}}, "SiO₂": {"is": "amorphous SiO₂ with 4.1 OH per nm²", "note": "This is one patch of 1.5 nm² of one glass, whose sites differ from each other and from other patches'. It has strained small rings, and hollows about 5 Å deep.", "slab's_band_edges_from_the_vacuum_eV": {"r²SCAN+rVV10": {"highest_filled": -8.15, "lowest_empty": -1.93}, "HSE06-D3(BJ)": {"highest_filled": -9.09, "lowest_empty": -1.75}}}}, "precursor_on_the_clean_surfaces": {"Cl-terminated SiGe": {"cell": "1.22 nm², 80 atoms before the gas, 2×2 k-points and 510 eV", "doubts": ["Some of these results are doubtful; see the notes after them."], "whole_molecule": {"held_by": "1 bond between its P and the face's Si", "shortest_distances_Å": {"its P to the face's Si": 2.34}, "binding_energy_eV": {"r²SCAN+rVV10": -0.35, "rev-vdW-DF2": -0.31, "optB88-vdW": -0.44, "HSE06-D3(BJ)": -0.47, "ωB97M-V": -0.33, "spread": "0.16 eV (46%)"}, "vibrations": "calculated", "desorption": {"log10_rate_constant_per_second": {"r²SCAN+rVV10": ["at once", "at once", "at once"], "rev-vdW-DF2": ["at once", "at once", "at once"], "optB88-vdW": ["at once", "at once", "at once"], "HSE06-D3(BJ)": ["at once", "at once", "at once"], "ωB97M-V": ["at once", "at once", "at once"]}}}, "fastest_reaction_by_r²SCAN+rVV10_at_500_C": {"equation": "Cl* + PH₂(tBu) → PH(tBu)* + HCl", "sort": "condensation of its P–H with the face's Cl", "lengths_at_its_top_Å": {"H–P, parting": 2.57, "H–Cl, forming": 1.3, "P–Ge, forming": 2.33}, "barrier_eV": {"r²SCAN+rVV10": 0.76, "rev-vdW-DF2": 0.74, "optB88-vdW": 0.75, "HSE06-D3(BJ)": 0.75, "ωB97M-V": 0.62, "spread": "0.14 eV (18%)"}, "top_eV": {"r²SCAN+rVV10": 0.41, "rev-vdW-DF2": 0.42, "optB88-vdW": 0.31, "HSE06-D3(BJ)": 0.28, "ωB97M-V": 0.29, "spread": "0.14 eV (34%)"}, "reaction_energy_with_the_by_product_in_the_gas_eV": {"r²SCAN+rVV10": 0.13, "rev-vdW-DF2": 0.09, "optB88-vdW": 0.01, "HSE06-D3(BJ)": -0.01, "ωB97M-V": 0.06, "spread": "0.14 eV (108%)"}, "desorption_barrier_of_the_by_product_eV": "The products lie under 0.1 eV higher apart than where the path ended, which may be a strained state.", "vibrations": "calculated"}, "other_reactions": [{"equation": "PH₂(tBu) → PC₄H₁₁*, with new covalent bonds", "no_result": "DFT followed it, but its top, its product or its rate was unsound, so its values are left out. As calculated it wasn't clearly faster than those that are given, though it might be."}, {"equation": "PH₂(tBu) → PH(tBu)* + H*", "r²SCAN+rVV10": {"top_eV": 0.73, "reaction_energy_eV": 0.24}, "notes_on_the_results": {"doubts": ["At 500 °C its product mostly falls back."]}}, {"equation": "Cl* + PH₂(tBu) → H* + PH(tBu)Cl", "r²SCAN+rVV10": {"top_eV": 1.84, "reaction_energy_with_the_by_product_in_the_gas_eV": 0.43}, "notes_on_the_results": {"doubts": ["A path with a saddle 0.27 eV lower was passed over, for its poorer product or its other stages."]}}], "notes_on_the_results": {"doubts": ["The search for poses also met a reacted state at about -0.5 eV in r²SCAN+rVV10, below the bound molecule and every product on the surface that is given. No path to it is given, so the molecule may be held more firmly than these values and rates suggest."]}}, "SiO₂": {"cell": "1.45 nm², 101 atoms before the gas, 1×1 k-points and 540 eV", "whole_molecule": {"held_by": "1 hydrogen bond between its P and the face's H", "shortest_distances_Å": {"its P to the face's H": 2.24}, "bader_charge_of_the_bound_molecule_e": 0.1, "binding_energy_eV": {"r²SCAN+rVV10": -0.85, "rev-vdW-DF2": -0.81, "optB88-vdW": -1.03, "HSE06-D3(BJ)": -0.98, "ωB97M-V": -0.84, "spread": "0.22 eV (26%)"}, "vibrations": "calculated", "desorption": {"log10_rate_constant_per_second": {"r²SCAN+rVV10": [11.2, 11.9, 12.4], "rev-vdW-DF2": [11.5, 12.1, 12.6], "optB88-vdW": [9.8, 10.7, 11.3], "HSE06-D3(BJ)": [10.2, 11.0, 11.6], "ωB97M-V": [11.3, 11.9, 12.4], "spread": [1.7, 1.4, 1.3]}}}, "fastest_reaction_by_r²SCAN+rVV10_at_500_C": {"equation": "O–H* + PH₂(tBu) → O–PH(tBu)* + H₂", "sort": "exchange of its H with the face's O–H", "lengths_at_its_top_Å": {"O–H, parting": 1.17, "P–H, parting": 1.74, "H–H, forming": 1.06, "P–O, forming": 2.0}, "barrier_eV": {"r²SCAN+rVV10": 2.81, "rev-vdW-DF2": 2.65, "optB88-vdW": 2.74, "HSE06-D3(BJ)": 2.92, "ωB97M-V": 3.02, "spread": "0.37 eV (13%)"}, "top_eV": {"r²SCAN+rVV10": 1.96, "rev-vdW-DF2": 1.84, "optB88-vdW": 1.7, "HSE06-D3(BJ)": 1.94, "ωB97M-V": 2.18, "spread": "0.48 eV (24%)"}, "reaction_energy_with_the_by_product_in_the_gas_eV": {"r²SCAN+rVV10": -0.39, "rev-vdW-DF2": -0.42, "optB88-vdW": -0.6, "HSE06-D3(BJ)": -0.42, "ωB97M-V": -0.38, "spread": "0.22 eV (56%)"}, "desorption_barrier_of_the_by_product_eV": {"r²SCAN+rVV10": 0.07, "rev-vdW-DF2": 0.05, "optB88-vdW": 0.08, "HSE06-D3(BJ)": 0.07, "ωB97M-V": 0.07, "spread": "0.03 eV"}, "vibrations": "calculated and estimated"}, "other_reactions": [{"equation": "O–H* + PH₂(tBu) → O–PH₂* + isobutane", "r²SCAN+rVV10": {"reaction_energy_with_the_by_product_in_the_gas_eV": -0.38}, "notes_on_the_results": {"doubts": ["No path was found."]}}, {"equation": "PH₂(tBu) → C₄H₁₀P* + H*, by P–H scission, with the H going to the face's O, opening one of the face's Si–O bonds", "doubts": ["Some of these results are doubtful; see the notes after them."], "r²SCAN+rVV10": {"top_eV": 1.64, "reaction_energy_eV": 0.43}, "notes_on_the_results": {"doubts": ["At 500 °C its product mostly falls back.", "Another proposed path, which might be lower, came to nothing in DFT.", "A path with a saddle 0.29 eV lower was passed over, for its poorer product or its other stages."]}}]}}, "comparison": {"about": "These are calculated steps on ideal slabs, and no forecast of whether or where a film grows, even where the methods agree. A rule that we built on such steps called 22 of 50 published cases of selective deposition rightly (44%), where always saying “no selectivity” gets 25. What follows comes from the same states as the rates above. The precursor's uptake is how often an empty site gains it for at least a second. Where the bound molecule stays that long, every collision is assumed to count, less any that a calculated saddle before that state turns back. Otherwise it's the collisions times the chance of its likeliest reaction that leaves its central atom there. It has a range where a product can fall back or carry that atom off, or where the whole molecule, if it ignored its neighbours, would fill most sites but leaves within a second, as the further step that uses that state up takes a second or no time. Where r²SCAN+rVV10 has a by-product leave within that second, its calculated exit is the further step, and gives no range.", "log10_of_the_precursor's_uptake_on_Cl-terminated SiGe_over_that_on_SiO₂": {"r²SCAN+rVV10": ["10.6 to 12.6", "9.4 to 11.1", "8.5 to 10.0"], "rev-vdW-DF2": ["9.9 to 11.6", "8.8 to 10.2", "7.9 to 9.2"], "optB88-vdW": ["10.2 to 11.4", "9.1 to 10.1", 9.1], "HSE06-D3(BJ)": ["11.0 to 13.4", "9.8 to 11.8", "8.8 to 10.6"], "ωB97M-V": ["13.2 to 15.1", "11.6 to 13.3", "10.4 to 11.9"], "spread": [3.7, 3.2, 2.8]}, "at_500_C": "By r²SCAN+rVV10, on Cl-terminated SiGe the precursor is taken up by reacting (Cl* + PH₂(tBu) → PH(tBu)* + HCl), at about 10^-3 s⁻¹. On Cl-terminated SiGe a reaction whose path wasn't found could be faster. On SiO₂ the precursor is taken up by reacting (O–H* + PH₂(tBu) → O–PH(tBu)* + H₂), at under 10^-10 s⁻¹. On SiO₂ a reaction whose path wasn't found could be faster. Its calculated uptake is at least tenfold faster on Cl-terminated SiGe by all 5 methods."}, "run_times": {"about": "Measured hours of all the calculations that this pair draws on, most of which other records share. A card is a GPU.", "programs": ["dft", "dft", "PET-MAD-S 1.6.0", "simple-dftd3 1.7"], "r²SCAN+rVV10": {"core_hours": 235.4}, "rev-vdW-DF2": {"core_hours": 12.06}, "optB88-vdW": {"core_hours": 13.79}, "HSE06-D3(BJ)": {"core_hours": 108.41}, "ωB97M-V": {"core_hours": 343.34, "card_hours": 0.01}, "searches, and other runs": {"core_hours": 222.4, "card_hours": 0.3}}}